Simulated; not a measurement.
{"formula": "CsCeF5", "space_group": "Immm", "property": "refractive index and optical absorption", "method": {"name": "r²SCAN by independent particles, moved to HSE06's gap, without excitons, local fields, phonons or spin–orbit coupling", "program": "dft", "known_error": "In our tests on 54 crystals with direct gaps over 1.2 eV, it missed the refractive index measured below the gap by 3% on average, while Abbe numbers were about a quarter too high, and absorption near the edge was often only half the measured."}, "notes": ["r²SCAN misplaces the f levels of Ce, so the transitions from or to them are unreliable.", "The onsets share the error of HSE06's gap. In our three tests on gaps that end in an empty f level, HSE06 without spin–orbit coupling lay 0 to 1.1 eV above the measured optical gap.", "The remaining notes are on the crystal's structure and ground state.", "The gap of a halide in r²SCAN is typically 25 to 35% too narrow, by our tests."], "caution": "Some of these results are doubtful; see the notes after them.", "structure": {"cell": {"a": 4.584, "b": 8.248, "c": 10.1}, "sites": [["Cs", "2a", 0, 0, 0], ["Ce", "2c", 0.5, 0.5, 0], ["F", "2d", 0.5, 0, 0.5], ["F", "4h", 0, 0.259, 0.5], ["F", "4i", 0, 0, 0.2922]], "relaxed_in": "r²SCAN", "starting_structure": "a calculated one from the Alexandria database"}, "values": {"refractive_index_at_long_wavelengths": 1.41, "electronic_permittivity": 1.99, "refractive_index_at_589_nm": 1.42, "refractive_index_at_589_nm_by_polarisation": {"along a": 1.38, "along b": 1.44, "along c": 1.45}, "birefringence_at_long_wavelengths": 0.069, "birefringence_at_589_nm": 0.075, "abbe_number": 46, "onset_of_direct_absorption_at_1_per_μm_eV": 5.78, "onset_above_band_gap_eV": 0.54, "onset_of_direct_absorption_at_10_per_μm_eV": 5.82, "direct_absorption_at_589_nm_per_μm": 0, "efficiency_of_an_ideal_solar_cell_0.5_μm_thick_by_direct_absorption_percent": 0.0}, "ground_state": {"method": "r²SCAN", "program": "dft", "energy_above_hull_meV_per_atom": 94, "magnetic_order": "none"}, "notes_on_the_results": {"notes": ["Every transition is moved up by 1.94 eV, which makes the least direct gap 5.25 eV, as in HSE06. That is also its band gap, to within 0.02 eV.", "The transition across r²SCAN's least direct gap, at Γ, is forbidden or nearly so: its Kane energy 2|p|²/m is under 0.01 eV. No transition at that point up to 3.0 eV higher has a mean Kane energy of 1 eV.", "Direct absorption that is under 1 per μm, but can still matter in a thick piece, begins at the least direct gap of 5.25 eV.", "Some polarisation reaches 1 per μm at 5.66 eV, and each has done so by 5.79 eV. But they don't all reach it at once until 5.97 eV. By axis, it is first reached at 5.66 eV along a, 5.78 eV along b and 5.78 eV along c.", "Up to 12 eV, the mean ε₂, smoothed by 0.1 eV, has peaks of 1.2 at 6.4 eV, 2.1 at 7.4 eV, 1.4 at 8.2 eV and 1.7 at 11.6 eV.", "Spin–orbit coupling, which is left out, narrows the least direct gap by 0.14 eV, and may move the onsets by as much.", "The remaining notes are on the crystal's structure and ground state.", "The crystal lies 94 meV per atom above another structure of this formula, a measured one (COD 2239415) in space group P2_1/c."]}, "run_times": {"this_property": ["HSE06 single point (7 atoms, 32 k-points): 17 s on 16 vCPUs (Intel Xeon).", "r²SCAN single point with independent-particle optics (7 atoms, 96 k-points, 48-point k-mesh for the optics, 75 bands, k·p interpolation between the k-points): 51 s on 4 vCPUs (Intel Xeon).", "r²SCAN single point with independent-particle optics (7 atoms, 96 k-points, 1 k-point for the optics, 28 empty bands): 19 s on 4 vCPUs (Intel Xeon).", "Together these used 9.2 vCPU-minutes."]}}